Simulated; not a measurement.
{"formula": "Cs2HAsO4·2H2O", "space_group": "P2_1/c", "property": "lattice thermal conductivity", "of": {"temperature_K": 300}, "method": {"name": "the phonons' Boltzmann equation with three-phonon, four-phonon and isotope scattering, and wave-like tunnelling between branches, on forces from r²SCAN", "program": "The DFT code, phono3py 4.13 and FourPhonon 1.3, with our own scripts for the force constants", "known_error": "In our tests near 300 K, some in PBEsol, crystals that were too anharmonic for this method or had imaginary modes came out at 0.3 to 4 times the measured value."}, "notes": ["An element's sites are numbered in the order in which the structure lists them.", "Wavevectors q are in the reciprocal axes of the conventional cell.", "The remaining notes are on the crystal's structure and ground state.", "The gap in r²SCAN is typically 20 to 30% too narrow, by our tests."], "caution": "Some of these results are doubtful; see the notes after them.", "structure": {"cell": {"a": 7.787, "b": 14.315, "c": 8.196, "beta": 118.1}, "sites": [["Cs", "4e", 0.2409, 0.2322, 0.2448], ["Cs", "4e", 0.2491, 0.5803, 0.7528], ["H", "4e", 0.1481, 0.0791, 0.454], ["H", "4e", 0.1829, 0.0264, 0.8792], ["H", "4e", 0.2758, 0.7359, 0.4866], ["H", "4e", 0.3212, 0.0287, 0.6223], ["H", "4e", 0.3544, 0.0772, 0.0488], ["As", "4e", 0.2463, 0.6405, 0.2398], ["O", "4e", 0.0744, 0.5763, 0.2558], ["O", "4e", 0.1481, 0.7174, 0.0647], ["O", "4e", 0.2167, 0.0831, 0.9562], ["O", "4e", 0.2856, 0.0861, 0.5472], ["O", "4e", 0.3672, 0.7058, 0.4452], ["O", "4e", 0.4247, 0.5768, 0.2355]], "relaxed_in": "r²SCAN", "starting_structure": "a measured one from the Crystallography Open Database"}, "values": {"conductivity_W_per_m_K": null}, "ground_state": {"method": "r²SCAN", "program": "dft", "energy_above_hull_meV_per_atom": 0, "magnetic_order": "none"}, "notes_on_the_results": {"notes": ["The conductivity isn't settled, since the calculation gives its phonons a mean width of 22.4% of their frequencies, counting none as over 100%, which is too wide for the method, whose limit is 8%. That width may be the method's error, since the crystal has stiff bonds, with phonons up to 3409 cm⁻¹, and where such bonds swing, as in a molecular ion, this method can overstate four-phonon scattering. Without four-phonon scattering, whose calculated rates are unsure once they are so high, the mean width would be 6.2%. The fitted force constants give no imaginary phonon.", "The mesh of phonons is too coarse for it. The solution itself came to 1.04 W/(m K), as a mean over directions. That and the figures below may be far off, and count as no values. In our tests, crystals that were too anharmonic mostly came out at 0.4 to 0.9 times their measured conductivities, but CuI at 4 times. The force constants were fitted to the forces in 70 randomly displaced supercells, with Born charges found by perturbation theory with r²SCAN.", "By direction, the solution came to 1.12 W/(m K) along a, 0.97 along b and 0.92 along c, and its principal values are 0.92, 0.97 and 1.23. The lowest lies 9° from c.", "The heat capacity is 1.73 MJ/(m³ K). In displacements as large as classical thermal motion's, the cubic forces are 21% of the harmonic ones. The strongest bonds set that figure, which says little of a loosely held atom. Over all the modes, most of which carry little heat, the phonons' widths are on average 22.4% of their frequencies, and would be 6.2% without four-phonon scattering. Four-phonon collisions make 40% of the scattering of those that carry the heat.", "Half of the heat is carried by phonons below 26 cm⁻¹, and nine tenths below 158, in a spectrum that reaches 3409 and whose widest gap runs from 1680 to 2683. Half is carried by free paths of over 4.8 nm, in modes that hold 0.53% of the heat capacity. Half is carried by phonons that are faster than 1.5 km/s, and half by those that live longer than 2.5 ps. These medians follow whichever modes still carry the heat, so more scattering can raise them.", "By frequency, in steps of 50 cm⁻¹ from zero, the shares of the heat are 79, 8, 2, 2, 1, 1 and 2%, with 4% above 350. By branch, counted from the lowest at each wavevector, the first 6 carry 22, 24, 15, 3, 4 and 3%, and the other 162 together 29%.", "These are the 8 modes with the largest shares of the heat on this mesh of 75 wavevectors, each with its number of equivalent wavevectors, its frequency, speed and lifetime, and their joint share: branch 3 at q = (0, 0, 1/5), ×2, 28 cm⁻¹, 3.0 km/s, 4.5 ps, 6.7%; branch 2 at q = (1/5, 1/3, −1/5), ×4, 19 cm⁻¹, 2.2 km/s, 4.5 ps, 6.3%; branch 3 at q = (1/5, 0, −1/5), ×2, 26 cm⁻¹, 2.4 km/s, 5.7 ps, 5.3%; branch 1 at q = (1/5, 0, −1/5), ×2, 16 cm⁻¹, 2.4 km/s, 4.8 ps, 4.5%; branch 2 at q = (1/5, 0, 0), ×2, 13 cm⁻¹, 1.4 km/s, 11 ps, 3.6%; branch 7 at q = (1/5, 1/3, 0), ×4, 39 cm⁻¹, 2.1 km/s, 2.6 ps, 3.1%; branch 1 at q = (0, 1/3, 0), ×2, 10 cm⁻¹, 1.2 km/s, 12 ps, 2.9%; branch 2 at q = (0, 1/3, 1/5), ×4, 23 cm⁻¹, 2.3 km/s, 2.0 ps, 2.9%. The modes nearest Γ also stand for the longer waves that the mesh misses, so their shares, and those of the lowest frequencies, depend on the mesh. The four-phonon rates are sampled at random, so the lifetime and share of a mode that is scattered mostly that way can be far off.", "It would be 15% higher without four-phonon scattering, the same with one isotope of each element, and the same by relaxation times, which treat every collision as resisting the flow. Tunnelling between modes gives 85% of it, or 0.88 W/(m K), which is left out of the shares of the heat above. Our own correction for the longest sound waves, which phono3py's mesh samples poorly, gives 3% of the conductivity. In grains of 100 nm, whose walls scatter every phonon, it is 1.03 W/(m K), or 99% as much. That includes 0.88 W/(m K) of tunnelling, which was calculated again with the walls' scattering added to the modes' widths. Of the heat in those grains, tunnelling aside, half is carried below 26 cm⁻¹ and nine tenths below 171, and the lowest three branches carry 59%. With tunnelling, the conductivity within such a grain is 1.10 W/(m K) along a, 0.96 along b and 0.91 along c. Tunnelling isn't calculated again for the mean values without four-phonon scattering and with one isotope of each element, but is held at 0.88 W/(m K).", "By the fitted force constants, the lowest optical mode at Γ is 24 cm⁻¹, moving the atoms mostly along a, with 58% of its kinetic energy on Cs (39% on Cs1 and 19% on Cs2), 23% on O and 19% on As; and the lowest mode of the waves that double the cell, at q = (0, 1/2, 0), is 15 cm⁻¹, moving the atoms mostly along a, with 61% of its kinetic energy on Cs (32% on Cs1 and 29% on Cs2), 21% on O and 17% on As. Under 40 cm⁻¹ the fit can be off by tens of cm⁻¹, and can hide a weak instability. A mode can be low because its atoms are heavy, so these shares needn't show which atom is held most loosely.", "At 300 K its phonons are strongly damped. Heat then also shifts their frequencies, which is left out, and can change the value by a third or more. The widths and the four-phonon share may be too high, and the conductivity too low, since the crystal has stiff bonds, with phonons up to 3409 cm⁻¹, and where such bonds swing, as in a molecular ion, this method can overstate four-phonon scattering. Hydrogen's zero-point motion is large, and its effect on the force constants is left out. In our test, r²SCAN gave LiH 1.5 times its measured conductivity, and NaH 3 times a pressed pellet's.", "A separate calculation of its harmonic spectrum, by frozen waves, found no imaginary mode at its own wavevectors."]}, "run_times": {"this_property": ["Drawing of randomly displaced supercells: 9 s on 4 vCPUs (AMD EPYC).", "r²SCAN single point, 74 runs: from 9 s (168 atoms, 1 k-point) to 43 s (280 atoms, 2 k-points) on 16 vCPUs, summing to 29 min.", "r²SCAN DFPT permittivity and Born charges with their ground state (56 atoms, 20 k-points, further k-points of its own for the field's response): 54 s on 16 vCPUs (AMD EPYC).", "phono3py and FourPhonon, phonon Boltzmann transport with three-phonon scattering and randomly sampled four-phonon processes, after a fit of force constants to given forces (56 atoms, 75 three-phonon q-points): 23 min on 32 vCPUs (Intel Xeon).", "Together these used 20 vCPU-hours."]}}